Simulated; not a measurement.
{"reaction": "[Pd(NO₃)(H₂O)₃]⁺ + NO₃⁻ ⇌ [Pd(NO₃)₂(H₂O)₂] + H₂O", "what": "Binding of NO₃⁻, to give Pd(II) with 2 × nitrate, at a net charge of 0", "ligand": {"name": "nitrate", "as_a_neutral_molecule": "HNO₃", "SMILES_without_its_movable_protons,_and_with_its_donors_numbered": "[O-:1][N+]([O-:2])=[O:3]"}, "about": "An equilibrium in water at 25 °C and infinite dilution, of the sort that decides what wet etches, cleans and polishes dissolve and keep in solution. A complex here has one central atom, and is given in its lowest form found, with whatever number of bound waters that has. Ions and ligands are crossed to fill series, so many of these species would really precipitate, polymerise or react further, or form too slowly to be seen, and none of that is considered.", "series": ["Binding of NO₃⁻, to give M(II) with 2 × nitrate, at a net charge of 0", "Binding of L, with a charge of −1, to give Pd(II) with 2 × L, at a net charge of 0", "Binding of NO₃⁻, to give Pd(II) with n × nitrate, at a net charge of +2 − n"], "method": {"solvent": "There are two models of the water, both inside a continuum. The fuller one gives each solute 12 explicit outer waters, beyond any that are bound to its centre. The other has no outer waters. The continuum has no hydrogen bonds, and hydrates small or highly charged ions too weakly, so without outer waters a reaction that neutralises charge is often too favourable by many powers of ten.", "structures": "The learned potential OrbMol-v2, with a cheap continuum and corrections from DFT, searched the number of bound waters, the donors, the protons' places, the shape and the conformation. The lowest forms were then relaxed in B3LYP-D4 by PySCF, in C-PCM water with SMD's radii, with def2-SVP on H to F, def2-TZVP on heavier atoms (less the main groups' f functions), and diffuse functions on N, chalcogens and halogens. They were ranked by their free energy in ωB97M-V, the main method, less 8 kJ/mol for each bound water, which is our estimate of its gain from outer waters. The lowest was given outer waters, as were any close second and any likely form with one or two more bound waters, which may last only among outer ones. The lowest of those was then taken, by that method and the potential's vibrations, or by DFT's own where those were in doubt. It's used in every method. The model with no outer waters uses the form from which that cluster was begun, which needn't be its own lowest. Except under its clusters, a species is described below as it is with no outer waters.", "outer_waters": "The learned potential searched about 250 arrangements of the outer waters on that form, and B3LYP-D4 relaxed the whole of the likeliest cluster in which the solute keeps its protons and ligands. Its vibrations are from one-sided differences of DFT's forces, less the potential's estimate of their anharmonic error. A solute X has the chemical potential of X(H₂O)₁₂, less that of (H₂O)₁₂ at a twelfth of the liquid's concentration. One minimum so stands for the liquid's many arrangements. Bound waters may come off as it relaxes, which leaves more than 12 outer ones, and those further ones are subtracted at water's own chemical potential. The solute's conformation isn't searched again among the waters, so it may keep an inner hydrogen bond that they would really open. A free ligand, or an ion with only water's ligands, usually has the mean of two or three independent searches. Any CCSD(T) value with outer waters is ωB97M-V's, plus what CCSD(T) changes in the reaction without them, in which each proton is for this counted as H₃O⁺ less H₂O. There is none if a species has another form among the waters.", "free_energies": "All methods share the terms for nuclear motion: a rigid rotor with B3LYP-D4's unscaled harmonic vibrations, from differences of its forces, with Grimme's free-rotor entropy for modes under about 100 cm⁻¹. Small imaginary wavenumbers, which waters' nearly free turns often give, count as real. The terms include the spin's multiplicity and the symmetry number, which for a complex and its clusters is that of its donors on the nearest ideal polyhedron, halved if it's chiral and its ligand isn't. A linear complex has the whole molecule's, if that is larger. Other forms, conformers and orbital degeneracy aren't counted. Solutes are at 1 mol/L, and water is the pure liquid.", "energies": "Final energies are single points by PySCF, in the def2-TZVPD basis with density fitting, in SMD's continuum of water at 25 °C, with SMD18's radii for Br and I and at least 2 Å for each metal. Elements past Kr have def2's scalar-relativistic core potentials, and there is no other relativity, no spin–orbit coupling and no counterpoise correction. The second continuum is C-PCM, with 1.2 times the van der Waals radii (1.32 Å for H, and at least 2.4 Å for metals) and no surface tensions. The values in a vacuum are on the same structures. There most ions with two or more negative charges don't bind their last electrons, which only the basis holds in. CCSD(T) is a composite estimate of its basis limit in a vacuum, with ωB97M-V's solvation energy added: Hartree–Fock in quadruple zeta, MP2's correlation extrapolated from triple and quadruple zeta (both by PySCF), and Psi4's DLPNO-CCSD(T) less its local MP2 in triple zeta, with its normal cut-offs, but for a tight one on pairs and looser ones on triples. The bases are jun-cc-pV(n+d)Z for H, B to F and Al to Cl, cc-pwCVnZ for the d block, and aug-cc-pwCVnZ less its highest diffuse shell for the heavier p block, with core potentials from Cu on. The d block's outer cores and the heavier p block's d shells are correlated, and other cores are frozen. On 14 small reactions of ours, the local approximation was 0.014 eV (0.6% of their mean size) from canonical CCSD(T) on average, and at most 0.04 eV (3%), and bound every complex a little too weakly.", "water": "With outer waters, a water molecule's chemical potential is the step from (H₂O)₁₂ to (H₂O)₁₃, by the means of about 16 searches of each. Without them, it's that of one molecule in the continuum, at 55.34 mol/L.", "properties": "Charges, spins and Wiberg's bond orders are of ωB97M-V's orbitals in SMD, in intrinsic atomic orbitals that are built on the free atoms' Hartree–Fock orbitals. The frontier levels are that calculation's too, where the lowest empty one is often a diffuse state, and the dipole is about the centre of mass.", "tests": "Of 464 species that were searched again with twice the starts, 13 came out over 14 kJ/mol lower with outer waters, which is 2.5 powers of ten in a constant, and 13 as much higher. The largest fall was 25 kJ/mol. Of 925 searches of outer waters on ions that had several, 1 ended over 25 kJ/mol above their middle one, or the lower of two. Such a stray is left out, but wouldn't be noticed in a complex with a ligand, which nearly always has only one. In 189 reactions with no outer waters, ωB97M-V/def2-QZVPPD was 2.9 kJ/mol from the main method on average (4.2% of their free energies' mean size). In 189 reactions with no outer waters, ωB97M-V by Psi4 was 0.9 kJ/mol from the main method on average (1.3% of their free energies' mean size).", "runs": "The runs below include those on rival forms, whose warnings needn't apply to the forms that are used."}, "results": [{"model": "with 12 outer waters", "equation": "[Pd(NO₃)(H₂O)₃]⁺ + NO₃⁻ ⇌ [Pd(NO₃)₂(H₂O)₂] + H₂O", "known_error": "Against 553 binding constants that were measured, or follow from measured constants, ωB97M-V's values with 12 outer waters were 2.5 powers of ten off on average (50% of their mean size), with a mean error of +1.8. The other methods' average misses were: PBE0-D3(BJ) 3.3, r²SCAN-D4 2.9, CCSD(T) 2.5 (on 131). Between like-charged cases that differ only in the ion or the ligand, the 2741 changes were off by 67% of their measured mean size, and 92% of the 1754 of a power of ten or more had the right sign. Within one oxidation state, the 2708 changes were off by 67% of their measured mean size, and 92% of the 1736 of a power of ten or more had the right sign. The check of ωB97M-V, whose marks were 2 powers of ten, 50% and 85%, was missed. For the 270 with a ligand that we class, like this one, as binding by one donor, the mean error was +0.3, with a standard deviation of 1.9. For the 47 with this case's charges, the mean error was +0.0, with a standard deviation of 2.1. For the 11 with this ion, the mean error was +0.3, with a standard deviation of 1.9. For the 27 with this ligand, the mean error was +0.6, with a standard deviation of 1.5.", "scatter": "Independent searches of one solute's outer waters scatter by about 6 kJ/mol, which here is a standard deviation of about 1.5 in the value.", "log₁₀ K of binding": {"ωB97M-V": 2.0, "PBE0-D3(BJ)": 1.8, "r²SCAN-D4": 3.4, "CCSD(T)": 2.8}, "agreement": "The 4 methods agree in sign, and span 1.6, or 80% of ωB97M-V's value. They share the structures and the model of the water, whose errors aren't in that spread."}, {"model": "with no outer waters", "equation": "[Pd(NO₃)(H₂O)₃]⁺ + NO₃⁻ ⇌ [Pd(NO₃)₂(H₂O)₂] + H₂O", "known_error": "Against 553 binding constants that were measured, or follow from measured constants, ωB97M-V's values with no outer waters were 9.3 powers of ten off on average (185% of their mean size), with a mean error of +9.3. The other methods' average misses were: PBE0-D3(BJ) 10.0, r²SCAN-D4 10.1, LC-ωPBE-D3(BJ) 10.4, CCSD(T) 9.1 (on 188). Between like-charged cases that differ only in the ion or the ligand, the 2741 changes were off by 121% of their measured mean size, and 93% of the 1754 of a power of ten or more had the right sign. Within one oxidation state, the 2708 changes were off by 120% of their measured mean size, and 93% of the 1736 of a power of ten or more had the right sign. The check of ωB97M-V, whose marks were 2 powers of ten, 50% and 85%, was missed. For the 270 with a ligand that we class, like this one, as binding by one donor, the mean error was +6.9, with a standard deviation of 5.1. For the 47 with this case's charges, the mean error was +7.4, with a standard deviation of 4.2. For the 11 with this ion, the mean error was +6.0, with a standard deviation of 3.2. For the 27 with this ligand, the mean error was +2.0, with a standard deviation of 1.7.", "log₁₀ K of binding": {"ωB97M-V": 1.8, "PBE0-D3(BJ)": 2.7, "r²SCAN-D4": 4.3, "LC-ωPBE-D3(BJ)": 1.5, "CCSD(T)": 2.6}, "agreement": "The 5 methods agree in sign, and span 2.8, or 156% of ωB97M-V's value. They share the structures and the model of the water, whose errors aren't in that spread.", "in_another_continuum": {"ωB97M-V in C-PCM": 5.8}}], "free_energy's_parts_kJ_per_mol": {"ωB97M-V energy in a vacuum": -559.8, "ωB97M-V SMD solvation": 532.4, "B3LYP-D4 nuclear motion, with spin and symmetry": 16.9, "total with no outer waters": -10.5, "ωB97M-V change to the model with outer waters": -0.7, "total with 12 outer waters": -11.2}, "species": [{"species": "[Pd(NO₃)(H₂O)₃]⁺", "spin": "singlet", "spins_tried": ["singlet"], "coordination_number": 4, "shape": "square planar", "opposite_each_other": ["H₂O and H₂O", "H₂O and O of NO₃"], "bonds_to_the_centre": [{"donor": "O of NO₃", "B3LYP-D4_lengths_Å": [2.009], "ωB97M-V_bond_orders": [0.39]}, {"donor": "H₂O", "B3LYP-D4_lengths_Å": [2.044, 2.049, 2.053], "ωB97M-V_bond_orders": [0.33, 0.32, 0.3]}], "ωB97M-V_charges_e": {"Pd": 1.07, "NO₃": -0.69, "H₂O, on average": 0.2}, "most_positive_proton": {"on": "O", "ωB97M-V_charge_e": 0.455, "B3LYP-D4_bond_length_Å": 0.975}, "ωB97M-V_levels_eV": {"highest filled": -10.653, "lowest empty": -0.991}, "ωB97M-V_dipole_D": 17.06, "ωB97M-V_SMD_solvation_energy_kJ_per_mol": -382.5, "CCSD_T1_diagnostic": 0.0202, "B3LYP-D4_zero_point_energy_kJ_per_mol": 244.6, "symmetry_number": 2, "searched": {"relaxations by the learned potential": 528, "constitutions ranked by DFT": 18, "forms that DFT began to relax": 10}, "its_clusters_with_outer_waters": [{"hydrogen_bonds_given_to_the_outer_waters": 5, "hydrogen_bonds_taken_from_them": 4, "ωB97M-V_charge_on_them_e": 0.4, "B3LYP-D4_bonds_to_the_centre_Å": {"O of NO₃": [2.021], "H₂O": [2.032, 2.035, 2.059]}, "ωB97M-V_chemical_potential_less_that_with_no_outer_waters_kJ_per_mol": -36.6}]}, {"species": "NO₃⁻", "spin": "singlet", "ωB97M-V_most_negative_donor's_charge_e": -0.6, "ωB97M-V_levels_eV": {"highest filled": -9.76, "lowest empty": 1.329}, "ωB97M-V_dipole_D": 0.0, "ωB97M-V_SMD_solvation_energy_kJ_per_mol": -255.6, "CCSD_T1_diagnostic": 0.0188, "B3LYP-D4_zero_point_energy_kJ_per_mol": 36.6, "symmetry_number": 6, "searched": {"relaxations by the learned potential": 132, "constitutions ranked by DFT": 1, "forms that DFT began to relax": 1}, "its_clusters_with_outer_waters": [{"hydrogen_bonds_given_to_the_outer_waters": 0, "hydrogen_bonds_taken_from_them": 5, "ωB97M-V_charge_on_them_e": -0.22, "ωB97M-V_chemical_potential_less_that_with_no_outer_waters_kJ_per_mol": 8.0}, {"hydrogen_bonds_given_to_the_outer_waters": 0, "hydrogen_bonds_taken_from_them": 5, "ωB97M-V_charge_on_them_e": -0.22, "ωB97M-V_chemical_potential_less_that_with_no_outer_waters_kJ_per_mol": 6.3}, {"hydrogen_bonds_given_to_the_outer_waters": 0, "hydrogen_bonds_taken_from_them": 6, "ωB97M-V_charge_on_them_e": -0.24, "ωB97M-V_chemical_potential_less_that_with_no_outer_waters_kJ_per_mol": 8.5}]}, {"species": "[Pd(NO₃)₂(H₂O)₂]", "spin": "singlet", "spins_tried": ["singlet"], "coordination_number": 4, "shape": "square planar", "opposite_each_other": ["H₂O and H₂O", "O of NO₃ and O of NO₃"], "bonds_to_the_centre": [{"donor": "O of NO₃", "B3LYP-D4_lengths_Å": [2.027, 2.027], "ωB97M-V_bond_orders": [0.35, 0.35]}, {"donor": "H₂O", "B3LYP-D4_lengths_Å": [2.048, 2.049], "ωB97M-V_bond_orders": [0.33, 0.33]}], "ωB97M-V_charges_e": {"Pd": 1.05, "NO₃, on average": -0.69, "H₂O, on average": 0.17}, "most_positive_proton": {"on": "O", "ωB97M-V_charge_e": 0.448, "B3LYP-D4_bond_length_Å": 0.975}, "ωB97M-V_levels_eV": {"highest filled": -10.578, "lowest empty": -0.913}, "ωB97M-V_dipole_D": 0.05, "ωB97M-V_SMD_solvation_energy_kJ_per_mol": -74.8, "CCSD_T1_diagnostic": 0.02, "B3LYP-D4_zero_point_energy_kJ_per_mol": 220.7, "symmetry_number": 4, "searched": {"relaxations by the learned potential": 264, "constitutions ranked by DFT": 16, "forms that DFT began to relax": 9}, "B3LYP-D4_harmonic_wavenumbers_cm⁻¹": "14 29 50 91 93 153 171 204 213 220 266 284 330 340 347 418 465 724 736 739 750 779 791 804 805 847 881 1047 1062 1290 1318 1510 1512 1587 1590 3478 3484 3740 3741", "B3LYP-D4_atoms_Å": "Pd 0.000 0.000 0.000; O 0.404 -1.985 0.073; N 1.581 -2.531 0.174; O 2.598 -1.832 0.119; O 1.607 -3.745 0.319; O -0.405 1.985 -0.073; N -1.582 2.526 -0.194; O -2.597 1.823 -0.154; O -1.611 3.740 -0.339; O -1.795 -0.533 0.832; O 1.794 0.534 -0.833; H -2.430 0.166 0.545; H -2.131 -1.383 0.492; H 2.135 1.377 -0.483; H 2.425 -0.172 -0.558", "its_clusters_with_outer_waters": [{"hydrogen_bonds_given_to_the_outer_waters": 4, "hydrogen_bonds_taken_from_them": 5, "ωB97M-V_charge_on_them_e": 0.25, "B3LYP-D4_bonds_to_the_centre_Å": {"O of NO₃": [2.023, 2.03], "H₂O": [2.033, 2.037]}, "ωB97M-V_chemical_potential_less_that_with_no_outer_waters_kJ_per_mol": -38.8}], "the_first_cluster's_B3LYP-D4_atoms_Å": "Pd 0.000 0.000 0.000; O 0.438 -1.825 -0.755; N -0.476 -2.456 -1.431; O -1.564 -1.927 -1.629; O -0.177 -3.582 -1.837; O -0.202 1.856 0.796; N -1.403 2.315 1.001; O -2.374 1.624 0.721; O -1.482 3.448 1.479; O -0.045 -0.857 1.848; O 0.140 0.893 -1.821; H -0.472 -0.285 2.560; H -0.479 -1.772 1.855; H 1.032 1.387 -1.820; H 0.202 0.247 -2.592; O 2.949 0.689 -4.058; H 3.088 1.254 -4.833; H 2.819 1.309 -3.303; O 0.626 -4.948 0.586; H 1.543 -4.793 0.862; H 0.577 -4.601 -0.325; O 1.204 4.569 -1.402; H 1.157 4.751 -0.435; H 0.308 4.230 -1.633; O -0.925 0.773 3.713; H -0.962 0.377 4.596; H -0.113 1.338 3.710; O 2.392 2.164 -1.777; H 2.071 3.092 -1.617; H 2.870 1.875 -0.959; O 0.933 5.009 1.346; H 1.628 4.570 1.860; H 0.138 4.455 1.486; O -1.128 -3.225 1.800; H -1.358 -3.571 2.676; H -0.483 -3.873 1.419; O -1.239 3.341 -1.999; H -0.891 2.424 -2.020; H -1.590 3.499 -2.888; O 2.612 -0.215 2.430; H 1.751 -0.656 2.263; H 3.147 -0.842 2.939; O 3.752 1.320 0.427; H 3.340 0.724 1.096; H 4.560 0.863 0.148; O 1.399 2.187 3.208; H 1.023 2.357 2.326; H 1.954 1.390 3.062; O 0.585 -0.674 -3.875; H 0.011 -0.503 -4.637; H 1.444 -0.225 -4.085"}], "run_times": ["a search by a learned potential (OrbMol-v2, with a cheap continuum), with single points by B3LYP-D4 in C-PCM water in PySCF, 3 runs (3 to 17 atoms): 18 to 142 s each on 8 vCPUs (AMD EPYC, Intel Xeon).", "relaxation of the likeliest forms by B3LYP-D4 in C-PCM water, in PySCF, 3 runs (14 to 18 atoms): 187 to 601 s each on 8 vCPUs (AMD EPYC).", "a search by a learned potential (OrbMol-v2, with a cheap continuum), with single points and forces by B3LYP-D4 in C-PCM water in PySCF, 2 runs (17 atoms): 216 to 268 s each on 8 vCPUs (AMD EPYC).", "relaxation of the likeliest forms by B3LYP-D4 in C-PCM water, in PySCF, 2 runs (3 to 4 atoms): 17 to 21 s each on 4 vCPUs (AMD EPYC).", "vibrations by B3LYP-D4 in C-PCM water, in PySCF, 2 runs (3 to 4 atoms): 5 to 14 s each on 4 vCPUs (AMD EPYC, Intel Xeon).", "def2-TZVPD single points in PySCF, in four functionals in SMD water, and in ωB97M-V also in C-PCM and a vacuum, 10 runs (3 to 15 atoms): 11 to 684 s each on 4 vCPUs (AMD EPYC, Intel Xeon).", "vibrations by B3LYP-D4 in C-PCM water, in PySCF, 2 runs (14 to 15 atoms): 166 to 295 s each on 16 vCPUs (Intel Xeon).", "a search of outer waters by a learned potential (OrbMol-v2, with a cheap continuum), 5 runs (40 to 51 atoms): 620 to 1,010 s each on 32 vCPUs (AMD EPYC).", "relaxation with outer waters by B3LYP-D4 in C-PCM water, in PySCF, 5 runs (40 to 51 atoms): 320 to 2,441 s each on 16 vCPUs (AMD EPYC, Intel Xeon).", "vibrations with outer waters by B3LYP-D4 in C-PCM water, in PySCF, 7 runs (40 to 51 atoms): 1,091 to 4,229 s each on 32 vCPUs (AMD EPYC, Intel Xeon).", "def2-TZVPD single points in PySCF, in three functionals in SMD water (50 atoms): 1,360 s on 16 vCPUs (Intel Xeon).", "def2-TZVPD single points in PySCF, in three functionals in SMD water, 3 runs (40 atoms): 1,095 to 1,129 s each on 8 vCPUs (Intel Xeon).", "a search by a learned potential (OrbMol-v2, with a cheap continuum), with single points and forces by B3LYP-D4 in C-PCM water in PySCF (18 atoms): 331 s on 16 vCPUs (Intel Xeon).", "def2-TZVPD single points in PySCF, in three functionals in SMD water (51 atoms): 828 s on 32 vCPUs (AMD EPYC)."]}